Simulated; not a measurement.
{"formula": "Zn2PtBr8", "space_group": "C2/m", "property": "orbital make-up of the electronic states", "method": {"name": "r²SCAN+rVV10, with Löwdin's projections of the states", "program": "our DFT code", "known_error": "In our tests on 61 crystals, our DFT code and VASP agreed within 0.05 eV on a centre and 1 point on a share nine times in ten, but another choice of orbitals often changes a share by 10 to 60% of itself, and typically moves a centre by 0.1 eV, or by 0.3 for an early metal's d and 0.7 for a metal's p."}, "notes": ["Our DFT code projects the states on free atoms' orbitals, made orthogonal by Löwdin's method, and our own script averages over energy, so counts and shares are approximate.", "A shell's centre is the mean energy of the middle 80% of its filled states, over all its element's atoms, and its marks are the means around their 10% and 90% points. Its count includes its share of the bonds, so a formally empty shell has one too.", "In our tests against measurement (in arXiv:1505.05245 and arXiv:2007.11150), r²SCAN put the d states of Zn and Cd 1.6 to 3.2 eV too high.", "Energies are from the valence-band top, and states are counted down to −12 eV, or −17 for Zn 3d and Br 4p. A shell may have gaps between its marks, so its centre is a mean and needn't be a level. Weight in a distant band can pull a mark far out, and the centre too.", "The shares of the highest filled and the lowest empty state are means over any states that are degenerate with them. Those within 0.3 eV can differ, since a flatter band nearby can outweigh that state.", "The rest of the states lies in shells that aren't named, such as most elements' outer s, or in no orbital, as between the atoms. Most metals' empty p shells aren't projected on, so their neighbours' counts and shares take in part of that weight.", "These states are calculated without spin–orbit coupling, which would split Br 4p and Pt 5d.", "The remaining notes are on the crystal's structure and ground state.", "In our tests on compounds of Rh, Ir, Pd, Pt or Au with oxygen or a halogen, the gap in r²SCAN+rVV10 was typically 30 to 50% narrower than HSE06's, which may itself be too wide.", "With spin–orbit coupling a gap in r²SCAN+rVV10 is usually too narrow, so it needn't be nearer the real one than the gap without."], "structure": {"cell": {"a": 13.454, "b": 7.391, "c": 6.334, "beta": 91.14}, "sites": [["Zn", "4i", 0.1636, 0, 0.4372], ["Pt", "2a", 0, 0, 0], ["Br", "4i", 0.1636, 0, 0.8217], ["Br", "4i", 0.3326, 0, 0.3703], ["Br", "8j", 0.0682, 0.2355, 0.2453]], "relaxed_in": "r²SCAN+rVV10", "starting_structure": "a calculated one from the Alexandria database"}, "values": {"filled_shells": {"Zn 3d": {"electrons_per_atom": 10.0, "centre_eV": -5.86, "lower_mark_eV": -6.0, "upper_mark_eV": -5.0}, "Pt 5d": {"electrons_per_atom": 8.3, "centre_eV": -3.55, "lower_mark_eV": -5.1, "upper_mark_eV": -1.0}, "Br 4p": {"electrons_per_atom": 5.4, "centre_eV": -1.98, "lower_mark_eV": -4.8, "upper_mark_eV": -0.4}}, "shares_within_0.3_eV_of_the_valence_band_top_percent": {"Br 4p": 95, "Pt 5d": 3, "Zn 3d": 1, "the rest": 1}, "shares_within_0.3_eV_of_the_conduction_band_bottom_percent": {"Br 4p": 62, "Pt 5d": 34, "the rest": 4}, "shares_of_the_highest_filled_state_percent": {"Br 4p": 96, "Pt 5d": 2, "Zn 3d": 1, "the rest": 1}, "shares_of_the_lowest_empty_state_percent": {"Br 4p": 62, "Pt 5d": 33, "the rest": 4}}, "ground_state": {"method": "r²SCAN+rVV10", "program": "our DFT code", "energy_above_hull_meV_per_atom": 30, "magnetic_order": "none"}, "run_times": {"this_property": ["Our DFT code, r²SCAN+rVV10 single point with density of states (11 atoms, 4×4×4 k-mesh, 9×9×9 k-mesh for the density of states): 53 s on 16 vCPUs (Intel Xeon)."]}}